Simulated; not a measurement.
{"formula": "Rb2CaBrCl3", "space_group": "Immm", "property": "orbital make-up of the electronic states", "method": {"name": "r²SCAN+rVV10, with Löwdin's projections of the states", "program": "our DFT code", "known_error": "In our tests on 61 crystals, our DFT code and VASP agreed within 0.05 eV on a centre and 1 point on a share nine times in ten, but another choice of orbitals often changes a share by 10 to 60% of itself, and typically moves a centre by 0.1 eV, or by 0.3 for an early metal's d and 0.7 for a metal's p."}, "notes": ["Our DFT code projects the states on free atoms' orbitals, made orthogonal by Löwdin's method, and our own script averages over energy, so counts and shares are approximate.", "A shell's centre is the mean energy of the middle 80% of its filled states, over all its element's atoms, and its marks are the means around their 10% and 90% points. Its count includes its share of the bonds, so a formally empty shell has one too.", "Energies are from the valence-band top, and states are counted down to −17 eV. A shell may have gaps between its marks, so its centre is a mean and needn't be a level. Weight in a distant band can pull a mark far out, and the centre too.", "The shares of the highest filled and the lowest empty state are means over any states that are degenerate with them. Those within 0.3 eV can differ, since a flatter band nearby can outweigh that state.", "The empty d shell of Ca is projected on for the shares, and not for the counts.", "The d shell of Ca is wide enough to take in part of the neighbours' states, so its weight in the filled states can be too high.", "These states are calculated without spin–orbit coupling, which would split Br 4p and Rb 4p.", "The remaining notes are on the crystal's structure and ground state.", "The gap of a halide in r²SCAN+rVV10 is typically 25 to 35% too narrow, by our tests."], "caution": "Some of these results are doubtful; see the notes after them.", "structure": {"cell": {"a": 5.303, "b": 5.56, "c": 16.416}, "sites": [["Rb", "4i", 0, 0, 0.3573], ["Ca", "2a", 0, 0, 0], ["Br", "2d", 0.5, 0, 0.5], ["Cl", "2b", 0, 0.5, 0.5], ["Cl", "4i", 0, 0, 0.1642]], "relaxed_in": "r²SCAN+rVV10", "starting_structure": "a calculated one from the Alexandria database"}, "values": {"filled_shells": {"Rb 4p": {"electrons_per_atom": 6.0, "centre_eV": -8.82, "lower_mark_eV": -8.9, "upper_mark_eV": -8.8}, "Br 4p": {"electrons_per_atom": 5.8, "centre_eV": -1.12, "lower_mark_eV": -2.0, "upper_mark_eV": -0.3}, "Cl 3p": {"electrons_per_atom": 5.8, "centre_eV": -0.82, "lower_mark_eV": -1.8, "upper_mark_eV": -0.2}}, "shares_within_0.3_eV_of_the_valence_band_top_percent": {"Cl 3p": 83, "Br 4p": 16, "the rest": 1}, "shares_within_0.3_eV_of_the_conduction_band_bottom_percent": {"Cl 3p": 1, "Ca 3d": 1, "the rest": 98}, "shares_of_the_highest_filled_state_percent": {"Cl 3p": 78, "Br 4p": 22}, "shares_of_the_lowest_empty_state_percent": {"Ca 3d": 1, "the rest": 99}}, "ground_state": {"method": "r²SCAN+rVV10", "program": "our DFT code", "energy_above_hull_meV_per_atom": 59, "magnetic_order": "none"}, "notes_on_the_results": {"notes": ["The highest energy at which Rb 4p holds most of the states is −8.74 eV, and the next band begins 6.00 eV above that.", "The rest of the states lies in shells that aren't named, such as most elements' outer s, or in no orbital, as between the atoms. At the conduction-band bottom it is so large that the named shells are a poor description. Most metals' empty p shells aren't projected on, so their neighbours' counts and shares take in part of that weight."]}, "run_times": {"this_property": ["Our DFT code, r²SCAN+rVV10 single point with density of states, 2 runs (7 atoms, 5×5×5 k-mesh, 11×11×11 k-mesh for the density of states): 23 to 25 s each on 16 vCPUs (Intel Xeon).", "Of these, the runs added for the analysis of the shells (methods run: r²SCAN+rVV10) used 6.1 vCPU-minutes.", "Of these, the runs added for the analysis of the band edges (methods run: r²SCAN+rVV10) used 6.7 vCPU-minutes.", "A calculation may also rest on runs that weren't added for it."]}}